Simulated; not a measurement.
{"formula": "TaV2Mo3", "space_group": "P4/mmm", "property": "relaxed structure and formation energy", "method": {"name": "r²SCAN", "program": "dft", "known_error": "On alloys and other crystals with few anions or none in our tests, it missed measured formation enthalpies by 0.05 eV per atom and volumes by 1.5% on average. Its competing phases and elements may have used any of our builds. Put on one zero, their energies agreed within 0.13 meV per atom in nine of ten, but about one magnetic run in fifty ended in another state."}, "notes": ["A learned potential took the relaxation's first steps, and DFT finished it. No distortion of lower symmetry was looked for, except any that an order of spins or orbitals brings, so the crystal may be unstable against one.", "The values with spin–orbit coupling rest on a further run, with no atom moved. All the others leave it out.", "The hull is built from a list of measured and predicted phases of these elements, in the same method. Most of those were relaxed by a learned potential and then loosely by DFT, which in a few left the potential's cell as it was.", "In our tests the cohesive energies of 22 transition metals missed by 0.4 eV per atom on average, and a compound carries its elements' errors in proportion.", "The states at the Fermi level are averaged over about 0.1 eV.", "A label such as Mo1 counts that element's sites, in the structure's order.", "The formation energy is relative to bcc Ta, bcc V and bcc Mo.", "Our list of phases has no other structure of this formula, so none was compared."], "structure": {"cell": {"a": 3.114, "c": 9.347}, "sites": [["Ta", "1a", 0, 0, 0], ["V", "2g", 0, 0, 0.3371], ["Mo", "1d", 0.5, 0.5, 0.5], ["Mo", "2h", 0.5, 0.5, 0.177]], "relaxed_in": "r²SCAN", "before_relaxation": {"source": "a calculated one from the Alexandria database", "space_group": "P4/mmm", "cell": {"a": 3.133, "c": 9.373}, "sites": [["Ta", "1a", 0, 0, 0], ["V", "2g", 0, 0, 0.3373], ["Mo", "1d", 0.5, 0.5, 0.5], ["Mo", "2h", 0.5, 0.5, 0.177]]}}, "values": {"formation_energy_eV_per_atom": -0.125, "energy_above_hull_meV_per_atom": 36, "cohesive_energy_eV_per_atom": 5.82, "band_gap_eV": 0.0, "states_at_fermi_level_per_eV_per_atom": 0.66, "unenhanced_sommerfeld_coefficient_mJ_per_K2_per_mol_of_atoms": 1.55, "density_g_per_cm3": 10.45, "volume_Å3_per_atom": 15.11, "magnetic_order": "none", "formation_energy_with_spin_orbit_eV_per_atom": -0.128, "band_gap_with_spin_orbit_eV": 0.0, "states_at_fermi_level_with_spin_orbit_per_eV_per_atom": 0.65, "dimensions_of_bonding": 3, "is_polar": false, "nearest_neighbours_Å": {"V–Mo": 2.66, "Ta–Mo": 2.75}, "neighbours": {"Ta": "8 Mo at 2.75 Å, 4 Ta at 3.11 Å and 2 V at 3.15 Å", "V": "8 Mo (4 at 2.66 and 4 at 2.68 Å), 5 V (1 at 3.05 and 4 at 3.11 Å) and 1 Ta at 3.15 Å", "Mo1": "8 V at 2.68 Å and 6 Mo (2 at 3.02 and 4 at 3.11 Å)", "Mo2": "4 V at 2.66 Å, 4 Ta at 2.75 Å and 6 Mo (1 at 3.02, 4 at 3.11 and 1 at 3.31 Å)"}, "lowest_mixture_of_other_formulas": [{"formula": "V2Mo3", "space_group": "R-3m", "share_of_atoms": 0.545, "formation_energy_eV_per_atom": -0.137, "structure_is_from": "Alexandria"}, {"formula": "Ta2V3Mo", "space_group": "R-3m", "share_of_atoms": 0.231, "formation_energy_eV_per_atom": -0.18, "structure_is_from": "Alexandria"}, {"formula": "Ta2Mo3", "space_group": "I4/mmm", "share_of_atoms": 0.224, "formation_energy_eV_per_atom": -0.199, "structure_is_from": "Alexandria"}], "energy_above_that_mixture_meV_per_atom": 36}, "notes_on_the_results": {"notes": ["The relaxed crystal is itself among the listed phases, one from Alexandria.", "No lower state came from starting with parallel or opposed spins."]}, "run_times": {"relaxation_and_ground_state": ["The learned potential PET-OMat, first guess at the structure, which DFT may not use (6 atoms): 18 s on 4 vCPUs (AMD EPYC).", "r²SCAN single point, 21 runs: from 4 s (6 atoms, 400 k-points, light settings) to 25 s (12 atoms, 200 k-points, spin-polarised, light settings) on 4 vCPUs (AMD EPYC), summing to 4.0 min.", "r²SCAN relaxation (6 atoms, 392 k-points, 5 steps): 10 s on 4 vCPUs (AMD EPYC).", "r²SCAN relaxation (6 atoms, 968 k-points, 4 steps): 8 s on 16 vCPUs (AMD EPYC).", "r²SCAN single point with band energies (6 atoms, 486 k-points, bands at 234 k-points): 18 s on 4 vCPUs (AMD EPYC).", "r²SCAN single point with density of states (6 atoms, 243 k-points, 1,944-point k-mesh for the density of states): 8 s on 4 vCPUs (AMD EPYC).", "r²SCAN+SOC single point with density of states (6 atoms, 243 k-points, 1,944-point k-mesh for the density of states): 15 s on 16 vCPUs (AMD EPYC).", "Together these used 26 vCPU-minutes."]}}